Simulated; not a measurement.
{"formula": "C26H24N2O6", "space_group": "P-1", "property": "orbital make-up of the electronic states", "method": {"name": "r²SCAN+rVV10, with Löwdin's projections of the states", "program": "our DFT code", "known_error": "In our tests on 61 crystals, our DFT code and VASP agreed within 0.05 eV on a centre and 1 point on a share nine times in ten, but another choice of orbitals often changes a share by 10 to 60% of itself, and typically moves a centre by 0.1 eV, or by 0.3 for an early metal's d and 0.7 for a metal's p."}, "notes": ["Our DFT code projects the states on free atoms' orbitals, made orthogonal by Löwdin's method, and our own script averages over energy, so counts and shares are approximate.", "A shell's centre is the mean energy of the middle 80% of its filled states, over all its element's atoms, and its marks are the means around their 10% and 90% points. Its count includes its share of the bonds, so a formally empty shell has one too.", "Energies are from the valence-band top, and states are counted down to −12 eV. A shell may have gaps between its marks, so its centre is a mean and needn't be a level. Weight in a distant band can pull a mark far out, and the centre too.", "The shares of the highest filled and the lowest empty state are means over any states that are degenerate with them. Those within 0.3 eV can differ, since a flatter band nearby can outweigh that state.", "The rest of the states lies in shells that aren't named, such as most elements' outer s, or in no orbital, as between the atoms."], "caution": "Some of these results are doubtful; see the notes after them.", "structure": {"cell": {"a": 7.774, "b": 8.251, "c": 9.692, "alpha": 94, "beta": 110.21, "gamma": 113.14}, "sites": [["C", "2i", 0.0099, 0.2512, 0.4568], ["C", "2i", 0.0293, 0.3434, 0.9838], ["C", "2i", 0.079, 0.2659, 0.6149], ["C", "2i", 0.1122, 0.3887, 0.4], ["C", "2i", 0.1666, 0.6699, 0.0537], ["C", "2i", 0.1964, 0.5154, 0.0386], ["C", "2i", 0.2261, 0.9348, 0.7892], ["C", "2i", 0.2463, 0.4171, 0.7143], ["C", "2i", 0.2876, 0.5451, 0.5004], ["C", "2i", 0.3517, 0.5587, 0.6585], ["C", "2i", 0.3705, 0.1536, 0.2925], ["C", "2i", 0.402, 0.6877, 0.4492], ["C", "2i", 0.4271, 0.1655, 0.4473], ["H", "2i", -0.0024, 0.155, 0.6564], ["H", "2i", 0.0625, 0.3809, 0.2796], ["H", "2i", 0.1029, 0.9236, 0.8239], ["H", "2i", 0.1961, 0.2139, 0.0112], ["H", "2i", 0.2392, 0.0408, 0.2048], ["H", "2i", 0.2961, 0.8035, 0.0942], ["H", "2i", 0.2842, 0.8387, 0.831], ["H", "2i", 0.2989, 0.4302, 0.835], ["H", "2i", 0.3496, 0.5283, 0.0678], ["H", "2i", 0.3483, 0.0727, 0.8352], ["H", "2i", 0.3349, 0.0561, 0.4843], ["H", "2i", 0.354, 0.6786, 0.3288], ["O", "2i", 0.048, 0.1879, 0.9635], ["O", "2i", 0.1574, 0.9047, 0.6282], ["O", "2i", 0.4323, 0.2692, 0.0962], ["N", "2i", 0.4806, 0.286, 0.2417]], "relaxed_in": "r²SCAN+rVV10", "starting_structure": "a measured one from the Crystallography Open Database"}, "values": {"filled_shells": {"C 2p": {"electrons_per_atom": 2.7, "centre_eV": -5.59, "lower_mark_eV": -9.7, "upper_mark_eV": -1.6}, "H 1s": {"electrons_per_atom": 0.6, "centre_eV": -6.52, "lower_mark_eV": -10.2, "upper_mark_eV": -3.8}, "O 2p": {"electrons_per_atom": 4.5, "centre_eV": -4.53, "lower_mark_eV": -8.8, "upper_mark_eV": -1.2}, "N 2p": {"electrons_per_atom": 2.3, "centre_eV": -7.33, "lower_mark_eV": -10.0, "upper_mark_eV": -3.4}}, "shares_within_0.3_eV_of_the_valence_band_top_percent": {"C 2p": 63, "O 2p": 35, "the rest": 1}, "shares_within_0.3_eV_of_the_conduction_band_bottom_percent": {"C 2p": 70, "N 2p": 17, "O 2p": 9, "H 1s": 1, "the rest": 4}, "shares_of_the_highest_filled_state_percent": {"C 2p": 62, "O 2p": 36, "the rest": 1}, "shares_of_the_lowest_empty_state_percent": {"C 2p": 67, "N 2p": 18, "O 2p": 10, "H 1s": 1, "the rest": 4}}, "ground_state": {"method": "r²SCAN+rVV10", "program": "our DFT code", "energy_above_hull_meV_per_atom": 260, "magnetic_order": "none"}, "notes_on_the_results": {"notes": ["What a shell has below the lowest energy that is counted, as in the 2s bands of N, O and F, is left out, so its count can be short. That limit may run through a band here, so the marks and centres of H 1s and N 2p may depend on it.", "The remaining notes are on the crystal's structure and ground state.", "Its volume ends 5% smaller than in the measured structure from which it began. The calculation leaves out thermal and zero-point expansion.", "In our tests on crystals of molecules, so narrow a gap in r²SCAN+rVV10 was typically 25 to 40% narrower than HSE06's, which may itself be too narrow."]}, "run_times": {"this_property": ["Our DFT code, r²SCAN+rVV10 single point with density of states (58 atoms, 48 k-points, 504-point k-mesh for the density of states): 2.7 min on 16 vCPUs (Intel Xeon)."]}}